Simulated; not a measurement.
{"formula": "BaLa2ZnS5", "space_group": "I4/mcm", "property": "point defect", "of": {"defect": "La on Zn's site"}, "method": {"name": "HSE06 supercell at one k-point, with the atoms held where r²SCAN left them after a search in PBEsol, and corrected for its size", "program": "VASP 6.6.1, with our DFT code for the band gap and the permittivities, and pydefect 0.10.1 for the correction", "known_error": "This sort of defect wasn't checked systematically, but donors' levels deeper than 0.1 eV were 0.3 eV from measured ones on average, and anion vacancies' 0.5 eV."}, "notes": ["Charges from +1 to −1 were calculated, in a supercell of 72 atoms whose images lie 11.3 Å apart. There, at one mean-value k-point, away from Γ, VASP relaxed ten defect structures with PBEsol, and then, with r²SCAN, the best at each charge that the defect held. A relaxation stops, often at its first step in the second functional, once it is predicted to gain under 4 meV more in the first or 8 meV in the second, and that gain is counted. One that runs out of steps may have up to 50 meV left. The size correction (after Kumagai and Oba) uses a static permittivity of 20 to 22 by axis.", "Only the nearest neighbours are listed, so longer bonds may be left out.", "A shallow level's depth isn't the hybrid's own, since the model takes its mass and permittivity from the study in r²SCAN.", "The remaining notes are on the crystal's structure and ground state.", "The gap in r²SCAN is typically 20 to 30% too narrow, by our tests."], "structure": {"cell": {"a": 8.009, "c": 13.671}, "sites": [["Ba", "4a", 0, 0, 0.25], ["La", "8h", 0.1632, 0.6632, 0], ["Zn", "4b", 0, 0.5, 0.25], ["S", "4c", 0, 0, 0], ["S", "16l", 0.1495, 0.6495, 0.3633]], "relaxed_in": "r²SCAN", "starting_structure": "a measured one from the Crystallography Open Database"}, "values": {"host_band_gap_eV": 2.33, "stable_charges": [1, 0], "transition_levels": [{"charges": "+1/0", "above_valence_band_eV": 2.32, "below_conduction_band_eV": 0.02, "kind": "shallow donor"}]}, "ground_state": {"method": "r²SCAN", "program": "our DFT code", "energy_above_hull_meV_per_atom": 0, "magnetic_order": "none"}, "notes_on_the_results": {"notes": ["VASP then ran HSE06 on two of the defect's structures and on the perfect cell, with the atoms held. Those are the states that were stable in r²SCAN or might become so, with any other spin that lay lowest in PBEsol but that neither of the two could hold, and the hybrid hasn't tested any other charge. The valence-band top is the perfect cell's highest level, moved by r²SCAN's step from its k-point to the true top, and the gap of 2.3 eV is HSE06's by our DFT code.", "As the Fermi level rises through the gap, the defect's charge goes from +1 to 0. (+1/0) is shallow: no deeper state of its electron was found, and a hydrogen-like model with a calculated band mass of 0.54 free-electron masses binds it by roughly 0.017 eV. No negative state was found to be stable in the gap.", "Counting from the valence-band top, the study from r²SCAN's energies, in the same gap, has (+1/0) shallow, about 0.017 eV from the conduction-band bottom by a hydrogen-like model.", "At a charge of +1, it has 5 S at 2.58 to 3.05 Å, where Zn had 4 S at 2.29 Å, and lies 0.5 Å off the site, and 2 S atoms have moved 0.6 to 0.7 Å off their sites.", "Where La has a partly filled d or f shell, its levels are less sure, since its structures and spins come from semilocal functionals, and a hybrid too can misplace such a shell. Much of the conduction-band bottom lies on La, whose 4f levels r²SCAN misplaces, so the defect's levels are less sure than usual. At a charge of −1 the extra electrons spread widely from each of the search's usual starting structures that settled in PBEsol, whose conduction band lies too low. So three distorted starting structures were relaxed again at a k-point where that band lies 0.52 eV higher. None gave a settled structure with those electrons localised in the gap. A DX centre isn't ruled out."]}, "run_times": {"this_property": ["Our DFT code, r²SCAN single point (18 atoms, 3×3×3 k-mesh): 11 s on 4 vCPUs (AMD EPYC).", "Our DFT code, HSE06 single point with band energies (18 atoms, 3×3×3 k-mesh, bands at 1 k-point): 1.8 min on 16 vCPUs (AMD EPYC).", "Our DFT code, r²SCAN single point with band energies (18 atoms, 75 k-points, bands at 4 k-points): 19 s on 4 vCPUs (AMD EPYC).", "Our DFT code, r²SCAN DFPT Γ-point phonons, permittivity and Born charges with their ground state (18 atoms, 32 k-points, further k-points of its own for the field's response): 43 s on 16 vCPUs (AMD EPYC).", "pydefect, finite-size charge corrections, 12 runs: 2 to 3 s each on 4 vCPUs, summing to 35 s.", "Its runs, timed or not, include those on the perfect crystal, and the semilocal search for the defect's structures."]}}